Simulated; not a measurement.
{"formula": "Rb2CePuS4", "space_group": "P2/m", "property": "a calculation that gave no result", "of": {"calculation": "a calculation of field gradients", "settings": {"element": "Rb", "spin_orbit": false}}, "method": {"name": "a calculation of field gradients, for the crystal as relaxed in r²SCAN+rVV10", "program": "dft"}, "notes": ["The remaining notes are on the crystal's structure and ground state.", "r²SCAN leaves the 4f electron of trivalent Ce at the Fermi level, which can make an insulator a metal. A partly filled 4f shell has several states in r²SCAN, and a calculation can end in one that is up to 0.1 eV per atom above the lowest.", "A partly filled 5f shell has several states in r²SCAN, and a calculation can end in one that is up to 0.1 eV per atom above the lowest, with another gap and another ranking of the magnetic orders.", "r²SCAN puts the filled 5f levels of plutonium too high and the empty ones too low, so the real gap may be much wider than r²SCAN's.", "r²SCAN+rVV10 can choose the wrong magnetic order, or give one to a crystal that really has none."], "caution": "The crystal's structure or ground state is in some doubt; see the notes after the results.", "structure": {"cell": {"a": 7.302, "b": 4.195, "c": 7.96, "beta": 107.8}, "sites": [["Rb", "1a", 0, 0, 0], ["Rb", "1e", 0.5, 0.5, 0], ["Ce", "1f", 0, 0.5, 0.5], ["Pu", "1g", 0.5, 0, 0.5], ["S", "2m", 0.2364, 0, 0.6986], ["S", "2n", 0.272, 0.5, 0.3043]], "relaxed_in": "r²SCAN+rVV10", "starting_structure": "a calculated one from the Alexandria database"}, "ground_state": {"method": "r²SCAN+rVV10", "program": "dft", "energy_above_hull_meV_per_atom": 0, "magnetic_order": "ferrimagnetic", "kind_of_order_is_decided_in_this_method": false}, "notes_on_the_results": {"notes": ["The electrons settled in another state when they were calculated again.", "The remaining notes are on the crystal's structure and ground state.", "The ground state's moments on plutonium are the spins alone, without the orbital moments that spin–orbit coupling brings. The real moments on plutonium, and their order, may be quite different, or they may vanish.", "The magnetic order is undecided, since the states that were compared may fill their orbitals differently.", "An earlier run with moments ended about 23 meV per atom below the ground state that is given, in a state of the electrons that the final runs didn't find again. So the crystal's energy is probably too high by about that, and the differences between its magnetic orders are in doubt."]}, "run_times": {"this_calculation": ["r²SCAN+rVV10 single point with electric field gradients, 3 runs (8 atoms, 384 k-points, spin-polarised): 2.5 to 3.3 min each on 16 vCPUs (Intel Xeon), summing to 8.6 min.", "r²SCAN+rVV10 single point with electric field gradients, with its SCF unconverged (8 atoms, 384 k-points, spin-polarised): 3.5 min on 16 vCPUs (Intel Xeon).", "Together these used 3.2 vCPU-hours."]}}